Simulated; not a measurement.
{"formula": "GaS", "space_group": "P-6m2", "property": "electronic permittivity and Born charges", "method": {"name": "HSE06 perturbation theory, with the ions held, on the structure from r²SCAN+rVV10", "program": "dft", "known_error": "In our tests of HSE06 on 19 crystals without moments, the electronic permittivity was typically 2% from the measured one, and at worst 35% too low."}, "notes": ["The indices and the reflectance, at normal incidence, hold well below the gap and above the vibrations, and the polarisability is by Clausius and Mossotti's relation. A single permittivity is a mean over directions, and the single index and the reflectance follow from the mean electronic permittivity. The principal indices are listed lowest first, and the birefringence is their spread.", "Tensors have x along a and y in the plane of a and b, and a Born tensor is that of the atom at its site's listed position, with a row for each direction of the field. An element's sites are numbered in the structure's order.", "The structure's stability wasn't tested in HSE06.", "The remaining notes are on the crystal's structure and ground state.", "The gap in r²SCAN+rVV10 is typically 20 to 30% too narrow, by our tests."], "values": {"electronic_permittivity": 5.73, "refractive_index": 2.39, "principal_refractive_indices": [2.175, 2.497, 2.497], "birefringence": 0.322, "reflectance_below_the_gap": 0.169, "electronic_polarisability_Å3_per_formula_unit": 6.3, "electronic_permittivity_tensor": [[6.24, 0, 0], [0, 6.24, 0], [0, 0, 4.73]], "born_charges_e": [{"site": "Ga1", "mean": 1.86, "tensor": [[2.3, 0, 0], [0, 2.3, 0], [0, 0, 1.0]]}, {"site": "Ga2", "mean": 1.87, "tensor": [[2.31, 0, 0], [0, 2.31, 0], [0, 0, 0.99]]}, {"site": "S1", "mean": -1.86, "tensor": [[-2.3, 0, 0], [0, -2.3, 0], [0, 0, -0.99]]}, {"site": "S2", "mean": -1.87, "tensor": [[-2.3, 0, 0], [0, -2.3, 0], [0, 0, -1.01]]}]}, "measured": ["Measured on GaS (hexagonal, P63/mmc): electronic permittivity 5.3 (along c).", "Measured on GaS (beta, hexagonal layered, P63/mmc): electronic permittivity 6.54 (single crystal, in the basal plane, 300 K, refractive index dispersion from transmission and reflection).", "Measured on GaS (P63/mmc): refractive index 2.715 (at 633 nm)."], "structure": {"cell": {"a": 3.58, "c": 15.522}, "sites": [["Ga", "2g", 0, 0, 0.0785], ["Ga", "2h", "1/3", "2/3", 0.4215], ["S", "2g", 0, 0, 0.3525], ["S", "2i", "2/3", "1/3", 0.1475]], "relaxed_in": "r²SCAN+rVV10", "starting_structure": "a calculated one from the Alexandria database"}, "ground_state": {"method": "r²SCAN+rVV10", "program": "dft", "energy_above_hull_meV_per_atom": 0, "magnetic_order": "none"}, "run_times": {"this_property": ["HSE06 single point (8 atoms, 50 k-points): 12 s on 16 vCPUs (AMD EPYC).", "HSE06 DFPT permittivity and Born charges with their ground state (8 atoms, 50 k-points, further k-points of its own for the field's response): 62 s on 16 vCPUs (AMD EPYC).", "Together these used 20 vCPU-minutes."]}}